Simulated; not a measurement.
{"film": "amorphous In–Ga–Zn oxide (In:Ga:Zn = 1:3:2)", "defect": "an oxygen vacancy", "series": "Oxygen vacancies in amorphous In–Ga–Zn oxide (In:Ga:Zn = 1:3:2), from site to site", "method": "Plane-wave PAW DFT in our DFT code, at the one k-point (¼, ¼, ¼) and at the film's own fixed lattice. r²SCAN found the structures, with the middle of a smooth cutoff at 330 eV in the searches and then at 540 eV. HSE06, DD-PBE0 and HISS are single points at those structures, at 510 eV. DD-PBE0 has 1/ε∞ = 0.294 of exact exchange, by the film's calculated ε∞, and HISS is a double range-separated hybrid. An even number of electrons was relaxed without spin, and then tested for a lower magnetic state in r²SCAN, but in the hybrids only at saddles with a narrow gap. \"HSE06, relaxed\" is no single point, but has each structure converged again in HSE06. At each charge DFT relaxed starting structures about the site, and for a full shell that stayed there a learned potential proposed more. The lowest form at the site was taken, which needn't be the lowest in the cell. Where hops were searched, it then settled, step by step, into any lower minimum that it reaches with its electrons kept, either over less than 0.2 eV or, if that minimum is no hop away, by a way no higher than its lowest hop. Values are for the settled form unless they say otherwise. A vacancy lies at that O site of the perfect film which is left over when all O are matched to those by the least movement, so it can move while trapped electrons stay on some of the same metals. An ionised one often settles at another site, and its main level then includes that move. Annealing, which wasn't done, would let an ionised one find lower sites and the glass close up further about it, and so raise its levels. A formation energy has the Fermi level at the conduction edge, counts O from ½O₂ and H from ½H₂ at rest, and has Kumagai and Oba's correction for a charge's images. A level (q/q′) is the Fermi level at which those charges tie. Levels are counted from the same method's conduction edge in the perfect cell, with its atoms at rest, so a negative one is in the gap and a positive one in the band. That edge is at Γ, from a 2×2×2 mesh. Electrons that spread over more than a quarter of the atoms are the band's, and give no value. Atoms' shares and charges, lengths and harmonic wavenumbers are r²SCAN's. A free energy adds the ideal gas and three modes for each atom that comes or goes, and no other change in the film's vibrations or edges. To see whether the glass itself had relaxed, each full shell's form was undone, with any missing O put back in the best of up to 25 holes. A form one hop away wasn't, and may include such a gain. It's the end of one of the lowest few hops, and others may end lower. In, Ga and Zn count as bonded to O within 2.65, 2.35 and 2.5 Å, and to H within 2.45, 2.2 and 2.25. A bond to O is broken or made if it passes that by 0.15 Å on both sides. Coordinates are in Å from the O, the vacant site, the H or the middle of two H.", "film's_making": "The film is modelled by 8 cubic, periodic and stoichiometric cells of 168 atoms, with no surface and no hydrogen of their own. A learned potential cooled each from a melt, at 10 K/ps from 1,900 to 700 K, at no pressure. r²SCAN relaxed the cells to zero pressure, though a cube keeps a shear stress of about 1 GPa, and aged them: it put a vacancy (neutral, and +2) or a proton at each O, or a hydride beside each metal atom, relaxed, undid that and relaxed again, and kept any form that was over 0.04 eV lower with no O–O or metal–metal bond. A wider search can still find lower ones. A sputtered or ALD film isn't made so, and its structure may differ.", "known_errors": "At 34 sites r²SCAN's search was repeated with twice the effort and another seed. Of their 60 forms, 49 kept their energy within 0.05 eV. Seven came out lower, by up to 0.4 eV (about 30% of r²SCAN's gap), and four higher, by up to 0.75. Forms in five compositions were relaxed again in cells eight times as large, in r²SCAN at the lower cutoff and with no new search. Some bare vacancies then gave their electrons to the band, and fell by 0.4 to 1.5 eV (30% of r²SCAN's gap or more), so the small cell can hold forms that a film wouldn't. They were all three neutral ones whose filled level lay within 0.3 eV of the conduction edge, three of 13 from there to 0.7, and seven of nine at +1 within 0.6, but none of 13 deeper forms. With electrons kept at the defect, 39 levels moved by 0.05 eV (root mean square; 4% of that gap), and 81 formation energies by 0.06, but 20 others, in which more than five atoms move over 0.5 Å, by 0.18 (15%). At the same structures, 16 r²SCAN levels differed in VASP by 0.04 eV, and 40 formation energies by 0.07 (root mean squares; 3 and 5% of the gap). From each method's conduction edge, 29 levels lay on average 0.57 eV higher in r²SCAN than in the RPA with G₀W₀'s edge, and 0.40 higher in HSE06 (19 and 14% of G₀W₀'s gap). DD-PBE0's and HISS's differed from the RPA's by 2 and 5% of it (root mean squares), though their gaps are 17% wider. Where the ionised vacancy barely stays at its site, how far it settles depends on the search. ", "lab_check": "We found no measured thermodynamic level or formation energy of this defect in an amorphous film, so those and their trends with composition are unchecked. In crystalline ZnO, each method makes the vacancy deep, with no stable +1 charge, as is observed. Its filled level's depth there was 32% (1.0 eV) less than its absorption peak's energy in HSE06, which misses our bar of 0.8 eV, and 9 to 11% less in DD-PBE0 and HISS. With no bar set, 53 neutral vacancies' filled levels in amorphous InGaZnO₄ were compared with the mean optical depths of states in two sorts of transistor, which were put down to vacancies only by comparison with DFT. On average HSE06's were 17 and 31% too shallow, DD-PBE0's 36 and 13% too deep, and HISS's within 15%. HSE06's gap of amorphous InGaZnO₄ is 21% under measured ones, and DD-PBE0's and HISS's are 8 to 9% over.", "cell": {"atoms": "In12 Ga36 Zn24 O96", "side_Å": 12.77, "film's_density_g/cm³": 5.48}, "site": "cell 6, site 100 (InZn2), an O that was chosen at random, apart from its cell's others", "that_O_in_the_perfect_film": {"its_metals_(and_how_many_O_each_has)": "Zn at 1.92 Å (4 O), Zn at 1.93 Å (4 O), In at 2.05 Å (6 O)", "Bader_charge_e": -1.28, "electron's_potential_energy_over_the_mean_at_O_eV": 0.73, "atoms_within_3.5_Å_xyz": "O 0.00 0.00 0.00; Zn -1.50 0.52 1.07; Zn 1.75 -0.74 0.33; In 0.18 1.44 -1.45; O 1.39 1.51 2.18; O -2.88 0.81 -0.49; O -1.08 0.39 -2.82; O 1.73 -1.37 2.20; O -2.19 -1.05 1.96; O 2.02 -2.10 -1.13; O 2.01 0.51 -2.52; O 1.82 2.65 -0.68; In -2.56 -0.74 -1.93; O -1.95 -2.49 -1.12; In -1.65 -2.82 0.87; O -1.15 3.08 -0.82; O 3.39 0.37 0.07; O -1.60 2.38 1.93"}, "cell's_gap_eV": {"r²SCAN": 1.71, "HSE06": 2.84, "DD-PBE0": 3.98, "HISS": 3.83, "HSE06, relaxed": 2.96}, "calculated_static_permittivity_in_the_correction": 11.3, "charges": [{"charge": "+2", "starting_structures": "29, of which 1 went to another place or bonding", "has_settled_at_another_O_site": {"its_metals_(and_how_many_O_each_has)": "Ga at 1.82 Å (4 O), Ga at 1.87 Å (4 O), In at 2.15 Å (5 O)", "Bader_charge_e": -1.33, "electron's_potential_energy_over_the_mean_at_O_eV": 0.13}, "from_the_chosen_site_Å": 3.0, "film's_change": {"furthest_move": "O by 2.63 Å", "move_over_0.5_Å": "1 O and 2 Ga", "bonds_broken": "1 In–O and 4 Ga–O", "bonds_made": "1 In–O, 4 Ga–O and 2 Zn–O"}, "atoms_within_3.5_Å_xyz": "O -1.23 -0.72 1.86; Ga 0.21 -1.85 1.46; O -0.61 2.35 0.00; In -1.73 1.22 1.35; Ga 1.70 0.87 -1.66; O -1.22 -1.23 -1.98; O 1.67 -0.92 2.00; O 1.95 -0.99 -1.73; Zn 0.38 -2.26 -1.80; O 0.25 -2.92 0.04; O 2.53 1.60 -0.26; O -3.05 0.86 -0.27; Zn -2.90 -1.00 -1.09; O 0.50 1.18 -3.04; In 3.12 0.44 1.38", "formation_energy_eV": {"r²SCAN": 3.64, "HSE06": 3.86, "DD-PBE0": 4.84, "HISS": 4.88, "HSE06, relaxed": 3.92}, "of_which_the_images'_correction_in_r²SCAN_eV": 0.39, "a_lower_form_one_hop_away": {"hop": "the vacancy moves", "barrier_in_r²SCAN_eV": 0.79, "formation_energy_eV": {"r²SCAN": 3.55, "HSE06": 3.85, "DD-PBE0": 4.88, "HISS": 4.92, "HSE06, relaxed": 3.9}}, "formation_energy_at_the_chosen_site,_before_it_settles_eV": {"r²SCAN": 4.37, "HSE06": 4.68, "DD-PBE0": 5.69, "HISS": 5.78, "HSE06, relaxed": 4.77}}, {"charge": "+1", "starting_structures": "3", "trapped_electrons": {"of_the_highest_filled_level": "In with 5 O has 26% (and gains 0.43 e), Zn with 3 O has 15% (and gains 0.16 e)", "closest_of_those_metals": "In–Zn at 3.05 Å, against 3.17 in the perfect film"}, "film's_change": {"furthest_move": "Zn by 0.57 Å", "move_over_0.5_Å": "1 Zn and 1 In", "bonds_broken": "1 In–O", "bonds_made": "1 Zn–O"}, "trapped_electrons'_Kohn–Sham_level_eV": {"r²SCAN": -0.81, "HSE06": -1.4, "DD-PBE0": -2.4, "HISS": -1.96, "HSE06, relaxed": -1.43}, "formation_energy_eV": {"r²SCAN": 4.09, "HSE06": 4.17, "DD-PBE0": 4.71, "HISS": 4.94, "HSE06, relaxed": 4.22}, "of_which_the_images'_correction_in_r²SCAN_eV": 0.14}, {"charge": "0", "starting_structures": "25", "trapped_electrons": {"of_the_highest_filled_level": "In with 5 O has 19% (and gains 0.69 e), Zn with 3 O has 14% (and gains 0.29 e), Zn with 3 O has 12% (and gains 0.21 e)", "closest_of_those_metals": "In–Zn at 2.76 Å, against 3.17 in the perfect film"}, "film's_change": {"furthest_move": "In by 0.25 Å"}, "atoms_within_3.5_Å_xyz": "Zn -1.41 0.56 0.90; In 0.16 1.29 -1.24; Zn 1.70 -0.64 0.28; O 1.33 1.49 2.11; O -2.12 -0.99 1.82; O 1.61 -1.34 2.11; O -1.08 0.34 -2.77; O 1.95 -2.06 -1.12; O -2.89 0.81 -0.54; O -1.85 -2.44 -1.13; O 2.03 0.51 -2.52; O 1.82 2.73 -0.69; In -2.62 -0.76 -1.98; O -1.17 3.09 -0.81; O 3.37 0.41 0.06; In -1.65 -2.85 0.86; O -1.60 2.37 1.91", "trapped_electrons'_Kohn–Sham_level_eV": {"r²SCAN": -1.02, "HSE06": -1.68, "DD-PBE0": -2.67, "HISS": -2.22, "HSE06, relaxed": -1.68}, "formation_energy_eV": {"r²SCAN": 3.62, "HSE06": 3.4, "DD-PBE0": 3.5, "HISS": 3.86, "HSE06, relaxed": 3.4}, "a_lower_form_one_hop_away": {"hop": "the vacancy moves", "barrier_in_r²SCAN_eV": 1.21, "formation_energy_eV": {"r²SCAN": 2.73, "HSE06": 2.52, "DD-PBE0": 2.59, "HISS": 2.87, "HSE06, relaxed": 2.54}}}], "level_(+2/0)_from_the_conduction_edge_eV": {"r²SCAN": -0.01, "HSE06": -0.23, "DD-PBE0": -0.67, "HISS": -0.51, "HSE06, relaxed": -0.26}, "that_level_with_the_lower_forms_one_hop_away_eV": {"r²SCAN": -0.41, "HSE06": -0.66, "DD-PBE0": -1.14, "HISS": -1.02, "HSE06, relaxed": -0.68}, "stable_charge_at_the_conduction_edge,_before_any_hop": {"r²SCAN": "0", "HSE06": "0", "DD-PBE0": "0", "HISS": "0", "HSE06, relaxed": "0"}, "those_methods_agree_on_it": true, "levels_with_every_charge_at_the_chosen_site_eV": {"(+2/0)": {"r²SCAN": -0.38, "HSE06": -0.64, "DD-PBE0": -1.09, "HISS": -0.96, "HSE06, relaxed": -0.69}, "(+2/+1)": {"r²SCAN": -0.28, "HSE06": -0.51, "DD-PBE0": -0.98, "HISS": -0.85, "HSE06, relaxed": -0.55}, "(+1/0)": {"r²SCAN": -0.47, "HSE06": -0.76, "DD-PBE0": -1.21, "HISS": -1.08, "HSE06, relaxed": -0.82}}, "correlation_energy_U_there,_the_second_electron's_level_less_the_first's_eV": {"r²SCAN": -0.19, "HSE06": -0.25, "DD-PBE0": -0.24, "HISS": -0.23, "HSE06, relaxed": -0.28}, "note_on_the_runs": "A run of rough relaxations has up to four, with the time of all and the steps of the longest.", "run_times": ["rough r²SCAN relaxations of a search, in our DFT code, 22 runs (167 to 168 atoms): 49 to 426 s each on 8 vCPUs (AMD EPYC, Intel Xeon).", "relaxations with a learned potential, and not DFT, 2 runs (167 atoms): 3 to 6 s each on one shared H100.", "r²SCAN relaxation and single point, in our DFT code, 6 runs (167 to 168 atoms): 173 to 508 s each on 8 vCPUs (AMD EPYC, Intel Xeon).", "single points in HSE06, DD-PBE0, HISS, with the search for lower states, in our DFT code, 5 runs (167 to 168 atoms): 37 to 138 s each on one H200.", "HSE06 relaxation and single point, in our DFT code, 5 runs (167 to 168 atoms): 19 to 55 s each on one H200.", "the molecule O₂ in each method, in our DFT code (2 atoms): 68 s on one H200.", "r²SCAN force constants by finite differences, in our DFT code (168 atoms): 219 s on 8 vCPUs (AMD EPYC).", "single points in r²SCAN, HSE06, DD-PBE0, HISS, with the search for lower states, in our DFT code (168 atoms): 119 s on one H200.", "single points in HSE06, with the search for lower states, in our DFT code (168 atoms): 43 s on one H200."]}